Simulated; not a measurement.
{"material": "La₀.₅Bi₀.₅Al₀.₂₅Sc₀.₇₅O₃/BiAl₀.₂₅Sc₀.₇₅O₃ on Sr₀.₅Pb₀.₅TiO₃(001)", "family": "junctions of perovskite oxides", "design": {"substrate": "Sr0.5Pb0.5TiO3", "face": "001", "first": "La0.5Bi0.5Al0.25Sc0.75O3", "second": "BiAl0.25Sc0.75O3"}, "junction": "La₀.₅Bi₀.₅Al₀.₂₅Sc₀.₇₅O₃/BiAl₀.₂₅Sc₀.₇₅O₃ on Sr₀.₅Pb₀.₅TiO₃(001)", "structure": "perovskite", "substrate": "Sr₀.₅Pb₀.₅TiO₃", "face": "(001)", "method": {"program": "dft", "version": "0.2.0 for most permittivities and relaxations of superlattices", "settings": "PAW at 520 eV. Each layer is relaxed in r²SCAN as a strained bulk crystal. Its band edges are those of a dielectric-dependent hybrid, which is PBE0 with its share of exact exchange set once to the inverse of the layer's electronic permittivity in r²SCAN. r²SCAN adds the shifts from a finer k-mesh and from spin–orbit coupling. The potentials at the atoms of an r²SCAN superlattice line up the two layers, whose middles are held while the interfaces relax, and the barriers are the mean of its two interfaces'."}, "check_against_measurements": {"summary": "The barrier for holes was compared with five measured junctions (Schafranek et al., 2011; Treske et al., 2015; Baniecki et al., 2017; Kim et al., 2019; Hoffmann et al., 2026), which are too few for a verdict. Two of the five are photoemission values that their authors think 0.3 and 0.4 eV too small, and two more junctions were left out since laboratories disagree. Its mean error was 0.58 eV in a value, more than the measured values' mean size of 0.34 eV, and 0.43 eV in a change between two junctions, which beats predicting no change (0.73 eV) only through one of the five. Two barriers calculated as 1.1 eV were measured as 0.16 and 0.30 eV, and one calculated as −0.54 eV as 0.15 eV. HSE06, which hadn't been chosen beforehand, did better on the same five, with 0.37 eV in a value and 0.16 eV in a change. The barrier for electrons did worse than predicting no change, with a mean error of 1.2 eV on six junctions, whose values were derived from valence offsets and gaps, or from tunnelling fits that their authors call underestimates (Kim et al., 2017 and 2019; Cho et al., 2021). Alloys and the gaps are unchecked.", "properties": {"barrier for holes": {"bar": "missed, with too few cases, an error in a change of 0.43 eV, against a bar of 0.35 and 0.73 for predicting no change, and an error in a value of 0.58 eV, against a bar of 0.17", "least_change_taken_as_resolved": "0.75 eV"}}, "failed": {"barrier for electrons": "an error in a change of 0.83 eV, against a bar of 0.13 and 0.27 for predicting no change"}}, "warnings": "An alloy is one small ordered cell, the interfaces are undoped, and the atoms don't vibrate. Whether a layer could be grown, or would relax its strain, separate or take another structure, is untested. Each bulk layer keeps a centre of inversion, so a ferroelectric is calculated unpolarised. The superlattice's free planes can polarise. In five junctions with a titanate, barring their moves in the plane changed the r²SCAN line-up by up to 0.05 eV. Relaxed in the DFT code's r²SCAN, eleven alloys' lattice constants lay from 0.1% below to 0.8% above the interpolated ones, so an alloy's strains can be out by that much. Two B cations in equal amounts are in rock-salt order, whose gap may be far from a random alloy's. The layers share an AO plane at one interface and a BO₂ plane at the other, and the barriers are the mean of the two. Those planes leave no charge even where the cations' valences differ, so any electron gas is left out.", "definitions": "The barrier for electrons is the second layer's conduction edge less the first's, and that for holes is the first's valence edge less the second's. Of the four methods, the last is the result, and the only one that the check against measurements speaks of. The substrate only sets the lattice in the plane. Strain is positive under tension, against a lattice that in an alloy is interpolated linearly between calculated ones.", "barriers_from_the_first_layer_into_the_second_eV": {"r²SCAN": {"electrons": -0.136, "holes": -0.06}, "HSE06": {"electrons": -0.181, "holes": -0.045}, "dielectric-dependent hybrid": {"electrons": -0.246, "holes": -0.153}, "that hybrid with spin–orbit coupling": {"electrons": -0.159, "holes": -0.116}}, "calculated_alignment": "straddling (type I)", "layers": [{"material": "La₀.₅Bi₀.₅Al₀.₂₅Sc₀.₇₅O₃", "is_an_ordered_model_of_an_alloy": true, "strains_along_the_cell_vectors_in_the_plane_percent": [-1.44, -1.44], "principal_strains_in_the_plane_percent": [-1.44, -1.44], "strain_along_the_growth_percent": 1.79, "mean_bonds_A": {"Al–O": 1.945, "Sc–O": 2.088}, "mean_B_O_B_angles_degrees": {"in the plane": 149.2, "across the plane": 152.1}, "electronic_permittivity_r2scan": 5.33, "share_of_exact_exchange": 0.188, "orbitals_of_the_edges_r2scan": {"valence": {"O 2p": 0.802, "La 4f": 0.008, "Bi 6s": 0.176}, "conduction": {"O 2s": 0.052, "O 2p": 0.139, "Sc 3d": 0.097, "La 5d": 0.049, "La 4f": 0.026, "Bi 6p": 0.622}}, "gap_eV": {"r²SCAN": 3.382, "HSE06": 4.058, "dielectric-dependent hybrid": 4.317, "that hybrid with spin–orbit coupling": 3.657}, "structure_before_relaxing_A": {"symbols": ["O", "O", "O", "O", "O", "O", "O", "O", "O", "O", "O", "O", "Al", "Sc", "Sc", "Sc", "La", "Bi", "La", "Bi"], "cell": [[5.544, 0.0, 0.0], [0.0, 5.544, 0.0], [0.0, 0.0, 8.024533]], "positions": [[1.2474, 1.5246, -0.200612], [4.0194, 1.2474, 0.200612], [1.5246, 4.2966, -0.200612], [4.2966, 4.0194, 0.200612], [0.277202, 0.0, 2.006133], [2.494798, 2.772, 2.006133], [1.2474, 1.5246, 4.212879], [4.0194, 1.2474, 3.811654], [1.5246, 4.2966, 4.212879], [4.2966, 4.0194, 3.811654], [-0.277202, 0.0, 6.0184], [3.049202, 2.772, 6.0184], [0.0, 0.0, 0.0], [2.772, 2.772, 0.0], [0.0, 0.0, 4.012266], [2.772, 2.772, 4.012266], [2.772, 0.0, 2.006133], [0.0, 2.772, 2.006133], [2.772, 0.0, 6.0184], [0.0, 2.772, 6.0184]]}, "structure_after_relaxing_A": {"symbols": ["O", "O", "O", "O", "O", "O", "O", "O", "O", "O", "O", "O", "Al", "Sc", "Sc", "Sc", "La", "Bi", "La", "Bi"], "cell": [[5.544, 0.0, 0.0], [0.0, 5.544, 0.0], [0.023781, -0.010516, 8.097525]], "positions": [[1.114487, 1.540898, 7.720322], [3.995313, 1.100885, 0.294035], [1.572468, 4.432598, 7.80349], [4.453294, 3.992586, 0.377203], [0.441328, 0.164827, 1.922526], [2.243552, 2.834909, 2.010089], [1.094885, 1.683916, 4.546142], [3.817023, 1.030368, 3.755141], [1.750758, 4.503115, 4.342384], [4.472896, 3.849568, 3.551383], [5.126453, -0.175343, 6.174999], [3.324229, 2.698575, 6.087436], [-0.0, 0.0, 0.0], [2.772, 2.772, 0.0], [0.011891, -0.005258, 4.048763], [2.783891, 2.766742, 4.048763], [2.83216, -0.18189, 2.00048], [-0.024777, 2.570247, 1.928669], [2.735621, 0.171373, 6.097045], [0.048558, 2.963237, 6.168857]]}}, {"material": "BiAl₀.₂₅Sc₀.₇₅O₃", "is_an_ordered_model_of_an_alloy": true, "strains_along_the_cell_vectors_in_the_plane_percent": [-1.18, -1.18], "principal_strains_in_the_plane_percent": [-1.18, -1.18], "strain_along_the_growth_percent": 1.21, "mean_bonds_A": {"Al–O": 1.953, "Sc–O": 2.097}, "mean_B_O_B_angles_degrees": {"in the plane": 146.4, "across the plane": 148.1}, "electronic_permittivity_r2scan": 6.11, "share_of_exact_exchange": 0.164, "orbitals_of_the_edges_r2scan": {"valence": {"O 2s": 0.006, "O 2p": 0.806, "Sc 4s": 0.005, "Sc 3d": 0.015, "Bi 6s": 0.156, "Bi 6p": 0.009}, "conduction": {"O 2s": 0.133, "O 2p": 0.142, "Sc 4s": 0.008, "Sc 3d": 0.152, "Bi 6p": 0.56}}, "gap_eV": {"r²SCAN": 3.186, "HSE06": 3.832, "dielectric-dependent hybrid": 3.918, "that hybrid with spin–orbit coupling": 3.381}, "structure_before_relaxing_A": {"symbols": ["O", "O", "O", "O", "O", "O", "O", "O", "O", "O", "O", "O", "Al", "Sc", "Sc", "Sc", "Bi", "Bi", "Bi", "Bi"], "cell": [[5.544, 0.0, 0.0], [0.0, 5.544, 0.0], [0.0, 0.0, 7.990537]], "positions": [[1.2474, 1.5246, -0.199757], [4.0194, 1.2474, 0.199757], [1.5246, 4.2966, -0.199757], [4.2966, 4.0194, 0.199757], [0.277209, 0.0, 1.997634], [2.494791, 2.772, 1.997634], [1.2474, 1.5246, 4.195025], [4.0194, 1.2474, 3.795512], [1.5246, 4.2966, 4.195025], [4.2966, 4.0194, 3.795512], [-0.277209, 0.0, 5.992903], [3.049209, 2.772, 5.992903], [0.0, 0.0, 0.0], [2.772, 2.772, 0.0], [0.0, 0.0, 3.995269], [2.772, 2.772, 3.995269], [2.772, 0.0, 1.997634], [0.0, 2.772, 1.997634], [2.772, 0.0, 5.992903], [0.0, 2.772, 5.992903]]}, "structure_after_relaxing_A": {"symbols": ["O", "O", "O", "O", "O", "O", "O", "O", "O", "O", "O", "O", "Al", "Sc", "Sc", "Sc", "Bi", "Bi", "Bi", "Bi"], "cell": [[5.544, 0.0, 0.0], [0.0, 5.544, 0.0], [0.002807, -0.009502, 8.029873]], "positions": [[1.032528, 1.577303, 7.665863], [3.968993, 1.077399, 0.402637], [1.577814, 4.457099, 7.627236], [4.514279, 3.957196, 0.36401], [0.548228, 0.136645, 1.899903], [2.206111, 2.897218, 1.990596], [1.044332, 1.707347, 4.450041], [3.804874, 1.035727, 3.592461], [1.741932, 4.498772, 4.437412], [4.502475, 3.827152, 3.579832], [4.998579, -0.146147, 6.12997], [3.340696, 2.637281, 6.039277], [-0.0, 0.0, 0.0], [2.772, 2.772, 0.0], [0.001403, -0.004751, 4.014937], [2.773403, 2.767249, 4.014937], [2.829315, -0.190498, 1.972635], [-0.036181, 2.552253, 1.939027], [2.717492, 0.180997, 6.057238], [0.038987, 2.982246, 6.090846]]}}], "superlattice": {"thicknesses_A": {"BiAl₀.₂₅Sc₀.₇₅O₃": 22.1, "La₀.₅Bi₀.₅Al₀.₂₅Sc₀.₇₅O₃": 26.3}, "atoms_held": [1, 3, 6, 8, 11, 14, 17, 20, 23, 26, 29, 31, 34, 36, 39, 42, 45, 48, 51, 53, 56, 59, 63, 66, 70, 73, 76, 79, 82, 85, 89, 92, 95, 98, 102, 105, 108, 111, 115, 118], "structure_before_relaxing_A": {"symbols": ["O", "O", "O", "O", "O", "O", "O", "O", "O", "O", "O", "O", "O", "O", "O", "O", "O", "O", "O", "O", "O", "O", "O", "O", "O", "O", "O", "O", "O", "O", "O", "O", "O", "Al", "Al", "Al", "Sc", "Sc", "Sc", "Sc", "Sc", "Sc", "Sc", "Sc", "Bi", "Bi", "Bi", "Bi", "Bi", "Bi", "Bi", "Bi", "Bi", "Bi", "Bi", "O", "O", "O", "O", "O", "O", "O", "O", "O", "O", "O", "O", "O", "O", "O", "O", "O", "O", "O", "O", "O", "O", "O", "O", "O", "O", "O", "O", "O", "O", "O", "O", "O", "O", "O", "O", "O", "O", "O", "Al", "Al", "Al", "Sc", "Sc", "Sc", "Sc", "Sc", "Sc", "Sc", "Sc", "Sc", "Sc", "La", "La", "La", "Bi", "Bi", "Bi", "La", "La", "La", "La", "Bi", "Bi", "Bi"], "cell": [[5.544, 0.0, 0.0], [0.0, 5.544, 0.0], [0.085008, -0.060308, 48.399107]], "positions": [[1.114729, 1.526497, 48.035097], [1.032528, 1.577303, 7.665863], [1.035335, 1.567801, 15.695736], [3.9718, 1.067897, 8.43251], [3.974607, 1.058395, 16.462383], [1.660015, 4.406293, 47.99647], [1.577814, 4.457099, 7.627236], [1.580621, 4.447597, 15.657109], [4.517086, 3.947694, 8.393883], [4.519893, 3.938192, 16.423756], [0.548228, 0.136645, 1.899903], [0.551035, 0.127143, 9.929776], [0.553842, 0.117641, 17.959649], [2.206111, 2.897218, 1.990596], [2.208918, 2.887716, 10.020469], [2.211725, 2.878214, 18.050342], [1.044332, 1.707347, 4.450041], [1.047139, 1.697845, 12.479914], [1.049946, 1.688343, 20.509787], [3.804874, 1.035727, 3.592461], [3.807681, 1.026225, 11.622334], [3.810488, 1.016723, 19.652207], [1.741932, 4.498772, 4.437412], [1.744739, 4.48927, 12.467285], [1.747546, 4.479768, 20.497158], [4.502475, 3.827152, 3.579832], [4.505282, 3.81765, 11.609705], [4.508089, 3.808148, 19.639578], [4.998579, 5.397853, 6.12997], [5.001386, 5.388351, 14.159843], [3.340696, 2.637281, 6.039277], [3.343503, 2.627779, 14.06915], [3.34631, 2.618277, 22.099023], [0.0, -0.0, -0.0], [5.546807, -0.009502, 8.029873], [5.549614, -0.019004, 16.059746], [2.774807, 2.762498, 8.029873], [2.777614, 2.752996, 16.059746], [5.545403, -0.004751, 4.014937], [5.54821, -0.014253, 12.04481], [5.551017, -0.023755, 20.074683], [2.773403, 2.767249, 4.014937], [2.77621, 2.757747, 12.04481], [2.779017, 2.748245, 20.074683], [2.829315, 5.353502, 1.972635], [2.832122, 5.344, 10.002508], [2.834929, 5.334498, 18.032381], [5.507819, 2.552253, 1.939027], [5.510626, 2.542751, 9.9689], [5.513433, 2.533249, 17.998773], [2.717492, 0.180997, 6.057238], [2.720299, 0.171495, 14.087111], [0.038987, 2.982246, 6.090846], [0.041794, 2.972744, 14.120719], [0.044601, 2.963242, 22.150592], [1.10437, 1.522655, 23.729329], [1.128151, 1.512139, 31.826854], [1.151932, 1.501623, 39.924379], [4.008977, 1.072126, 24.400567], [4.032758, 1.06161, 32.498092], [4.056539, 1.051094, 40.595617], [3.995313, 1.100885, 0.294035], [1.562351, 4.414355, 23.812497], [1.586132, 4.403839, 31.910022], [1.609913, 4.393323, 40.007547], [4.466958, 3.963827, 24.483735], [4.490739, 3.953311, 32.58126], [4.51452, 3.942795, 40.678785], [4.453294, 3.992586, 0.377203], [0.454992, 0.136068, 26.029058], [0.478773, 0.125552, 34.126583], [0.502554, 0.115036, 42.224108], [2.257216, 2.80615, 26.116621], [2.280997, 2.795634, 34.214146], [2.304778, 2.785118, 42.311671], [1.108549, 1.655157, 28.652674], [1.13233, 1.644641, 36.750199], [1.156111, 1.634125, 44.847724], [3.830687, 1.001609, 27.861673], [3.854468, 0.991093, 35.959198], [3.878249, 0.980577, 44.056723], [1.764422, 4.474356, 28.448916], [1.788203, 4.46384, 36.546441], [1.811984, 4.453324, 44.643966], [4.48656, 3.820809, 27.657915], [4.510341, 3.810293, 35.75544], [4.534122, 3.799777, 43.852965], [5.116336, 5.350414, 22.184006], [5.140117, 5.339898, 30.281531], [5.163898, 5.329382, 38.379056], [5.187679, 5.318866, 46.476581], [3.337893, 2.669816, 30.193968], [3.361674, 2.6593, 38.291493], [3.385455, 2.648784, 46.389018], [5.557664, -0.028759, 24.106532], [5.581445, -0.039275, 32.204057], [5.605226, -0.049791, 40.301582], [2.785664, 2.743241, 24.106532], [2.809445, 2.732725, 32.204057], [2.833226, 2.722209, 40.301582], [2.772, 2.772, -0.0], [5.569555, -0.034017, 28.155295], [5.593336, -0.044533, 36.25282], [5.617117, -0.055049, 44.350345], [2.797555, 2.737983, 28.155295], [2.821336, 2.727467, 36.25282], [2.845117, 2.716951, 44.350345], [2.845824, 5.333351, 26.107012], [2.869605, 5.322835, 34.204537], [2.893386, 5.312319, 42.302062], [5.532887, 2.541488, 26.035201], [5.556668, 2.530972, 34.132726], [5.580449, 2.520456, 42.230251], [2.725504, 0.15313, 22.106052], [2.749285, 0.142614, 30.203577], [2.773066, 0.132098, 38.301102], [2.796847, 0.121582, 46.398627], [0.062222, 2.934478, 30.275389], [0.086003, 2.923962, 38.372914], [0.109784, 2.913446, 46.470439]]}, "structure_after_relaxing_A": {"symbols": ["O", "O", "O", "O", "O", "O", "O", "O", "O", "O", "O", "O", "O", "O", "O", "O", "O", "O", "O", "O", "O", "O", "O", "O", "O", "O", "O", "O", "O", "O", "O", "O", "O", "Al", "Al", "Al", "Sc", "Sc", "Sc", "Sc", "Sc", "Sc", "Sc", "Sc", "Bi", "Bi", "Bi", "Bi", "Bi", "Bi", "Bi", "Bi", "Bi", "Bi", "Bi", "O", "O", "O", "O", "O", "O", "O", "O", "O", "O", "O", "O", "O", "O", "O", "O", "O", "O", "O", "O", "O", "O", "O", "O", "O", "O", "O", "O", "O", "O", "O", "O", "O", "O", "O", "O", "O", "O", "O", "Al", "Al", "Al", "Sc", "Sc", "Sc", "Sc", "Sc", "Sc", "Sc", "Sc", "Sc", "Sc", "La", "La", "La", "Bi", "Bi", "Bi", "La", "La", "La", "La", "Bi", "Bi", "Bi"], "cell": [[5.544, 0.0, 0.0], [0.0, 5.544, 0.0], [0.085008, -0.060308, 48.399107]], "positions": [[1.146356, 1.503681, 48.007729], [1.032528, 1.577303, 7.665863], [1.031967, 1.569572, 15.694701], [3.9718, 1.067897, 8.43251], [3.980872, 1.060748, 16.471954], [1.626671, 4.374294, 48.048745], [1.577814, 4.457099, 7.627236], [1.580172, 4.446378, 15.655027], [4.517086, 3.947694, 8.393883], [4.529663, 3.930491, 16.419234], [0.538162, 0.157822, 1.899737], [0.551035, 0.127143, 9.929776], [0.551281, 0.120916, 17.956485], [2.203194, 2.883452, 2.00416], [2.208918, 2.887716, 10.020469], [2.215748, 2.849008, 18.03907], [1.042604, 1.710069, 4.445152], [1.047139, 1.697845, 12.479914], [1.089037, 1.653007, 20.575607], [3.813984, 1.04163, 3.573774], [3.807681, 1.026225, 11.622334], [3.792954, 0.987728, 19.701597], [1.744435, 4.500574, 4.440395], [1.744739, 4.48927, 12.467285], [1.738468, 4.464424, 20.405581], [4.514335, 3.820152, 3.584197], [4.505282, 3.81765, 11.609705], [4.509738, 3.790817, 19.655505], [4.998171, 5.39888, 6.128533], [5.001386, 5.388351, 14.159843], [3.340138, 2.640476, 6.039884], [3.343503, 2.627779, 14.06915], [3.320944, 2.645924, 22.098121], [0.004246, -0.014977, -0.018191], [5.546807, -0.009502, 8.029873], [5.548988, -0.017805, 16.058347], [2.774807, 2.762498, 8.029873], [2.780022, 2.750229, 16.056622], [5.545805, -0.004684, 4.01263], [5.54821, -0.014253, 12.04481], [5.561441, -0.034881, 20.073294], [2.776375, 2.767925, 4.016475], [2.77621, 2.757747, 12.04481], [2.768124, 2.748003, 20.058408], [2.82486, 5.366245, 1.948772], [2.832122, 5.344, 10.002508], [2.818414, 5.330008, 18.064375], [5.506291, 2.549561, 1.944049], [5.510626, 2.542751, 9.9689], [5.506475, 2.536308, 17.977316], [2.71413, 0.17698, 6.059773], [2.720299, 0.171495, 14.087111], [0.038999, 2.982332, 6.088341], [0.041794, 2.972744, 14.120719], [0.034416, 2.950505, 22.168303], [1.106736, 1.52285, 23.739395], [1.128151, 1.512139, 31.826854], [1.153171, 1.501352, 39.924326], [4.010559, 1.076923, 24.415025], [4.032758, 1.06161, 32.498092], [4.05811, 1.052594, 40.59362], [3.958598, 1.067922, 0.352922], [1.562082, 4.415967, 23.824596], [1.586132, 4.403839, 31.910022], [1.609399, 4.392933, 40.007282], [4.459826, 3.971061, 24.482858], [4.490739, 3.953311, 32.58126], [4.513803, 3.943382, 40.677415], [4.481668, 3.970905, 0.354574], [0.452744, 0.137369, 26.035115], [0.478773, 0.125552, 34.126583], [0.502071, 0.115763, 42.222743], [2.258673, 2.804073, 26.121317], [2.280997, 2.795634, 34.214146], [2.305175, 2.784551, 42.311457], [1.109737, 1.654663, 28.656278], [1.13233, 1.644641, 36.750199], [1.164481, 1.628517, 44.844546], [3.830931, 1.001687, 27.869408], [3.854468, 0.991093, 35.959198], [3.883305, 0.987441, 44.046258], [1.764525, 4.474748, 28.450385], [1.788203, 4.46384, 36.546441], [1.809036, 4.451378, 44.641301], [4.485879, 3.821264, 27.659961], [4.510341, 3.810293, 35.75544], [4.529251, 3.8053, 43.850952], [5.113393, 5.364687, 22.189741], [5.140578, 5.340536, 30.28381], [5.163898, 5.329382, 38.379056], [5.171343, 5.347764, 46.478565], [3.33713, 2.671715, 30.196205], [3.361674, 2.6593, 38.291493], [3.386652, 2.625874, 46.402277], [5.557983, -0.024426, 24.116491], [5.581445, -0.039275, 32.204057], [5.605192, -0.049161, 40.301012], [2.783895, 2.743743, 24.113979], [2.809445, 2.732725, 32.204057], [2.833289, 2.722426, 40.301602], [2.75686, 2.789598, 0.012245], [5.569163, -0.033584, 28.159765], [5.593336, -0.044533, 36.25282], [5.615243, -0.053812, 44.349507], [2.797657, 2.738076, 28.15897], [2.821336, 2.727467, 36.25282], [2.847838, 2.719569, 44.350965], [2.845202, 5.333443, 26.116786], [2.869605, 5.322835, 34.204537], [2.892092, 5.314069, 42.299089], [5.532016, 2.543742, 26.034147], [5.556668, 2.530972, 34.132726], [5.57969, 2.521573, 42.229475], [2.725007, 0.154071, 22.138988], [2.749891, 0.142964, 30.205659], [2.773066, 0.132098, 38.301102], [2.792603, 0.13191, 46.386044], [0.062845, 2.933261, 30.277117], [0.086003, 2.923962, 38.372914], [0.115107, 2.906978, 46.465875]]}}, "run_times": ["r²SCAN relaxation of a strained layer in the DFT code, 4 runs (20 atoms): 69 to 89 s each on 16 vCPUs (Intel Xeon).", "r²SCAN bands and permittivity of a strained layer in the DFT code, 2 runs (20 atoms): 148 to 364 s each on 16 vCPUs (Intel Xeon).", "r²SCAN, HSE06, dielectric-dependent hybrid and spin–orbit levels of a strained layer in the DFT code, 2 runs (20 atoms): 295 to 351 s each on 16 vCPUs (Intel Xeon).", "r²SCAN relaxation of the superlattice (120 atoms): 286 s on 16 vCPUs (Intel Xeon)."]}